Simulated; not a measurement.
{"subject": "A step of wet etching: the Sn–O bond of Sn(OH)–OSnOH, attacked in water by HCl, with 3 further water molecules", "context": "The cluster is a free molecule that stands for one site of SnO, with no lattice to hold it. A metal starts with at most four neighbours here, fewer than it has in many solids, and so may react far more easily than its film. Its levels include its uptake of water, which is taken to be fast, so they aren't like for like with a nonmetal's. It can take up only the case's own few waters, which it shares with any second metal, so it may still have too few. The etchant is met in hydrochloric acid and the SC-2 clean. Clusters and etchants are crossed systematically, so this needn't be a workable etch, and one step's rate isn't a film's etch rate.", "cluster_smiles": "[OH][Sn][O:2][Sn:1][OH]", "etchant_smiles": "[ClH:3]", "numbered_atoms": "1 is the centre, 2 leaves it, and 3 or an atom like it attacks. Protons on N, O, S and halogens are free to move, so the names are of the starting forms.", "total_charge": 0, "method": {"search": "A learned potential (OrbMol-v2), with a correction for the solvent that we fitted to DFT, searched at random for the complexes, intermediates and saddles, with protons passing directly or by way of the other molecules. It kept only paths on which the named etchant breaks the named bond, though a water may bind the centre too, and which leave the cluster's other bonds whole. So an attack by another of the molecules, on another bond or on a capping group may be faster. It also left out structures with a further bridge to a metal, which can be much lower. Most of that search ran on a quicker network that we taught to copy the potential, which then refined the lowest. A second search tried more of the waters on each metal, and other ways of sharing them and their protons, at the minima and saddles of the likelier paths, and a third did so again at those that then seemed to decide the barrier. DFT converged those that seemed clearly lower, and ωB97M-V chose among them. B3LYP-D4 binds each of a metal's ligands about 10 kJ/mol more weakly than ωB97M-V. That, and its liking for H₃O⁺, were then allowed for in choosing those forms, the paths and the side wells. All structures are closed shells, so no path by way of radicals, or of the solid's own electrons and holes, was searched.", "structures_and_vibrations": "B3LYP-D4 in PySCF, in a C-PCM continuum of water with SMD's radii (but at least 2 Å for metals), then converged the lowest candidates, followed each saddle downhill to both its ends by relaxations in short steps, and gave the vibrations, by differences of its forces. Its basis is def2-SVP on H to F, and def2-TZVP on heavier atoms without the main groups' f functions, with diffuse functions on N, chalcogens and halogens. Every structure, vibration and energy here is from DFT or beyond. ", "energies": "Final energies are single points by PySCF, in the def2-TZVPD basis with density fitting, in SMD's continuum of water at 25 °C, with SMD18's radii for Br and I and at least 2 Å for each metal. Elements past Kr have def2's scalar-relativistic core potentials, and there is no other relativity, no spin–orbit coupling and no counterpoise correction. The second continuum is C-PCM, with 1.2 times the van der Waals radii (1.32 Å for H, and at least 2.4 Å for metals) and no surface tensions. The values in a vacuum are on the same structures. There most ions with two or more negative charges don't bind their last electrons, which only the basis holds in. CCSD(T) is a composite estimate of its basis limit in a vacuum, with ωB97M-V's solvation energy added: Hartree–Fock in quadruple zeta, MP2's correlation extrapolated from triple and quadruple zeta (both by PySCF), and Psi4's DLPNO-CCSD(T) less its local MP2 in triple zeta, with its normal cut-offs, but for a tight one on pairs and looser ones on triples. The bases are jun-cc-pV(n+d)Z for H, B to F and Al to Cl, cc-pwCVnZ for the d block, and aug-cc-pwCVnZ less its highest diffuse shell for the heavier p block, with core potentials from Cu on. The d block's outer cores and the heavier p block's d shells are correlated, and other cores are frozen. On 14 small reactions of ours, the local approximation was 0.014 eV (0.6% of their mean size) from canonical CCSD(T) on average, and at most 0.04 eV (3%), and bound every complex a little too weakly.", "charges_and_bond_orders": "Charges, Wiberg's bond orders (both in intrinsic atomic orbitals) and frontier levels are ωB97M-V's in SMD. Atoms are numbered by their lines in that point's own structure, and angles are in degrees.", "free_energies": "A free energy adds to each method's energy the zero-point and thermal terms of a rigid rotor and harmonic oscillator, with Grimme's free-rotor entropy for soft modes, at 1 mol/L. Each state is the lowest arrangement that was found for it, with no symmetry number or entropy of conformers, so values are for one bond. Changes of conformer and of hydrogen bonds, the moves of protons away from an intermediate's centre or within the reactants' and products' complexes, and a metal's uptake of water are all taken to be fast.", "barriers_and_rates": "The barrier is the largest rise in free energy along the path, from the separate reactants, their complex, or any intermediate that is reached before that rise's top. B3LYP-D4, with estimated thermal terms, judges which minima off the path are so reached. But where such a minimum seemed deep enough to raise the barrier, and its way in lay within about 30 kJ/mol of that top, ωB97M-V at 25 °C settles it for all methods. Every method's barrier is along the path that is lowest by ωB97M-V, which needn't be its own lowest. Rates are Eyring's, with no tunnelling or recrossing. The continuum is that of pure water at 25 °C at every temperature, which is a rough stand-in for a hot or concentrated bath, and its own entropy is counted in the energy. Bringing molecules together costs a gas's entropy here, so a barrier from the separate reactants probably grows too fast with temperature, by roughly 15 kJ/mol in 100 K, and these rates give no reliable activation energy."}, "known_errors": "These calculations missed their check against measurements, in every method. On 31 measured rates of molecules in water, ωB97M-V's barriers are 13 kJ/mol (17%) off on average, which is over a hundredfold in rate. It orders 49 of 53 clearly different pairs of molecules' rates rightly, but its differences are about as far off as the measured ones are large. Against 19 etch rates of Si, Ge and their compounds, each taken as one site's barrier, it's 27 kJ/mol (30%) off, and orders only 16 of 21 clear pairs rightly, so it doesn't predict selectivities. Its 22 activation energies are 30 kJ/mol (51%) too low on average. No molecule tested an oxidation, fluoride's attack on Si, or any bond of Si or Ge but Si–O, and nothing tested HfO₂, ZrO₂, a low-k film or any III–V compound but AlN. For metals, ωB97M-V's barriers are 15 kJ/mol (29%) too low on average for eight exchanges on dissolved Al and Ga. Against nine etch rates of metals' oxides they are 44 (54%) too low, and order only 8 of 14 clear pairs rightly. In our own tests, three new searches in place of the one, with an earlier and less thorough way of following them up, moved 102 barriers by 4 kJ/mol (6%) on average, 13 of them by over 10, and by at most 26. Converging and vibrating the structures again in a triple-zeta basis on every atom moved 21 smaller cases' barriers by 1.2 kJ/mol (1.4%) on average, and by at most 4. The forces leave out the grid's response. Adding it, on a finer grid, moved 34 structures' free energies by 0.3 kJ/mol on average (0.4% of a typical barrier), and by at most 3.", "separate_reactants": {"about": "The zero of every level is the cluster alone at 1 mol/L, and the etchant together with its waters at 1 mol/L, each in the continuum. That leaves out the coming together of Cl⁻ and H₃O⁺ from a dilute bath, whose free energy is +22 kJ/mol by ωB97M-V at 1 mol/L, from three waters round each. Its metal has taken up no more water there, so the other levels include any that it then binds.", "cluster": {"centre": "Sn4", "centre's_charge": 1.14, "centre's_neighbours": [{"atoms": "Sn4–O3", "group": "O(Sn), which leaves", "length_ang": 2.017, "bond_order": 0.79, "charge": -1.06, "hydrogen_bonds_accepted": 0}, {"atoms": "Sn4–O5", "group": "OH", "length_ang": 2.084, "bond_order": 0.65, "charge": -0.94, "hydrogen_bonds_accepted": 1, "angle_from_the_leaving_atom": 92}], "highest_filled_eV": -8.803, "lowest_empty_eV": 0.065}, "etchant_with_its_waters": {"molecules": "Cl⁻ + H₃O⁺ + 2 H₂O", "highest_filled_eV": -9.665}}, "mechanism": "binding first: the metal takes a new group, beside its waters or in place of one, and the bond breaks afterwards", "lowest_path_found": [{"point": "the reactants' complex", "molecules": "Sn₂H₇O₅⁺ + Cl⁻ + H₂O", "free_energy_at_25_C_kJ_per_mol": {"ωB97M-V": -122.4, "PBE0-D3(BJ)": -117.2, "r²SCAN-D4": -122.7, "LC-ωPBE-D3(BJ)": -121.8, "ωB97M-V in C-PCM": -138.1}, "energy_without_thermal_terms_by_ωB97M-V_kJ_per_mol": -182.8, "centre": "Sn4", "centre's_charge": 1.15, "centre's_neighbours": [{"atoms": "Sn4–O3", "group": "OH(Sn), which leaves", "length_ang": 2.175, "bond_order": 0.48, "charge": -0.86, "hydrogen_bonds_accepted": 0}, {"atoms": "Sn4–O5", "group": "OH₂", "length_ang": 2.277, "bond_order": 0.38, "charge": -0.75, "hydrogen_bonds_accepted": 0, "angle_from_the_leaving_atom": 85}, {"atoms": "Sn4–O8", "group": "OH", "length_ang": 2.109, "bond_order": 0.58, "charge": -0.9, "hydrogen_bonds_accepted": 1, "angle_from_the_leaving_atom": 84}]}, {"point": "saddle 1", "what": "Between the two ends of its descents, Sn4–Cl6 forms, Sn2–O9 breaks and H10 moves from O1 to O8.", "unstable_mode_per_cm": "699i", "that_mode_mostly_changes": ["O1–H10", "O8–H10"], "free_energy_at_25_C_kJ_per_mol": {"ωB97M-V": -118.2, "PBE0-D3(BJ)": -110.5, "r²SCAN-D4": -120.5, "LC-ωPBE-D3(BJ)": -117.9, "ωB97M-V in C-PCM": -143.3}, "energy_without_thermal_terms_by_ωB97M-V_kJ_per_mol": -162.0, "centre": "Sn4", "centre's_charge": 1.1, "centre's_neighbours": [{"atoms": "Sn4–O3", "group": "OH(Sn), which leaves", "length_ang": 2.168, "bond_order": 0.49, "charge": -0.86, "hydrogen_bonds_accepted": 0}, {"atoms": "Sn4–O5", "group": "OH₂", "length_ang": 2.271, "bond_order": 0.38, "charge": -0.75, "hydrogen_bonds_accepted": 0, "angle_from_the_leaving_atom": 87}, {"atoms": "Sn4–Cl6", "group": "Cl", "length_ang": 3.218, "bond_order": 0.21, "charge": -0.76, "hydrogen_bonds_accepted": 2, "angle_from_the_leaving_atom": 68}, {"atoms": "Sn4–O8", "group": "OH₂", "length_ang": 2.232, "bond_order": 0.43, "charge": -0.82, "hydrogen_bonds_accepted": 0, "angle_from_the_leaving_atom": 83}], "other_changing_bonds": [{"atoms": "O1–Sn2", "length_ang": 2.218, "bond_order": 0.44}, {"atoms": "O1–H10", "length_ang": 1.228, "bond_order": 0.41}, {"atoms": "Sn2–O9", "length_ang": 2.9, "bond_order": 0.12}, {"atoms": "O8–H10", "length_ang": 1.191, "bond_order": 0.44}]}, {"point": "intermediate 1", "what": "an intermediate with the bond whole, and a new group other than water on the metal", "molecules": "Sn₂H₅O₄Cl + 2 H₂O", "free_energy_at_25_C_kJ_per_mol": {"ωB97M-V": -127.5, "PBE0-D3(BJ)": -124.1, "r²SCAN-D4": -127.1, "LC-ωPBE-D3(BJ)": -126.4, "ωB97M-V in C-PCM": -139.8}, "energy_without_thermal_terms_by_ωB97M-V_kJ_per_mol": -190.2, "centre": "Sn4", "centre's_charge": 1.03, "centre's_neighbours": [{"atoms": "Sn4–O3", "group": "OH(Sn), which leaves", "length_ang": 2.198, "bond_order": 0.46, "charge": -0.86, "hydrogen_bonds_accepted": 0}, {"atoms": "Sn4–O5", "group": "OH", "length_ang": 2.133, "bond_order": 0.55, "charge": -0.86, "hydrogen_bonds_accepted": 2, "angle_from_the_leaving_atom": 87}, {"atoms": "Sn4–Cl6", "group": "Cl", "length_ang": 2.584, "bond_order": 0.61, "charge": -0.56, "hydrogen_bonds_accepted": 1, "angle_from_the_leaving_atom": 90}]}, {"point": "held point 1", "what": "No lower saddle was found for this part, in which Sn4–O3 breaks. In its place this is the structure relaxed with O3–Sn4 held apart, from which DFT falls to the bonded side when it's let go.", "force_left_on_that_bond_eV_per_ang": 0.05, "free_energy_at_25_C_kJ_per_mol": {"ωB97M-V": -105.9, "PBE0-D3(BJ)": -101.3, "r²SCAN-D4": -105.2, "LC-ωPBE-D3(BJ)": -107.9, "ωB97M-V in C-PCM": -124.5}, "energy_without_thermal_terms_by_ωB97M-V_kJ_per_mol": -154.1, "centre": "Sn4", "centre's_charge": 1.01, "centre's_neighbours": [{"atoms": "Sn4–O3", "group": "OH(Sn), which leaves", "length_ang": 3.648, "bond_order": 0.03, "charge": -0.92, "hydrogen_bonds_accepted": 1}, {"atoms": "Sn4–O5", "group": "OH", "length_ang": 2.11, "bond_order": 0.58, "charge": -0.9, "hydrogen_bonds_accepted": 1, "angle_from_the_leaving_atom": 81}, {"atoms": "Sn4–Cl6", "group": "Cl", "length_ang": 2.546, "bond_order": 0.67, "charge": -0.58, "hydrogen_bonds_accepted": 0, "angle_from_the_leaving_atom": 154}, {"atoms": "Sn4–O8", "group": "OH₂", "length_ang": 2.309, "bond_order": 0.35, "charge": -0.74, "hydrogen_bonds_accepted": 1, "angle_from_the_leaving_atom": 69}]}, {"point": "the products' complex", "molecules": "SnH₄O₃ + SnH₃O₂Cl + H₂O", "free_energy_at_25_C_kJ_per_mol": {"ωB97M-V": -112.7, "PBE0-D3(BJ)": -110.0, "r²SCAN-D4": -116.7, "LC-ωPBE-D3(BJ)": -112.5, "ωB97M-V in C-PCM": -131.7}, "energy_without_thermal_terms_by_ωB97M-V_kJ_per_mol": -170.6, "centre": "Sn4", "centre's_charge": 1.02, "centre's_neighbours": [{"atoms": "Sn4–O3", "group": "OH₂(Sn), which leaves", "length_ang": 4.003, "bond_order": 0, "charge": -0.76, "hydrogen_bonds_accepted": 0}, {"atoms": "Sn4–O5", "group": "OH₂", "length_ang": 2.249, "bond_order": 0.4, "charge": -0.76, "hydrogen_bonds_accepted": 0}, {"atoms": "Sn4–Cl6", "group": "Cl", "length_ang": 2.548, "bond_order": 0.65, "charge": -0.59, "hydrogen_bonds_accepted": 0}, {"atoms": "Sn4–O9", "group": "OH", "length_ang": 2.121, "bond_order": 0.57, "charge": -0.91, "hydrogen_bonds_accepted": 1}]}], "barrier": {"at_25_C_kJ_per_mol": {"ωB97M-V": 21.6, "PBE0-D3(BJ)": 22.9, "r²SCAN-D4": 21.9, "LC-ωPBE-D3(BJ)": 18.5, "ωB97M-V in C-PCM": 15.3}, "range_over_the_methods_kJ_per_mol": 7.6, "that_range_as_percent_of_ωB97M-V's_barrier": 35, "by_ωB97M-V_it_runs": "from intermediate 1 to held point 1", "its_parts_by_ωB97M-V_kJ_per_mol": {"energy_in_a_vacuum": 40.0, "the_continuum": -3.9, "zero_point_energy": -11.5, "thermal_enthalpy": 1.3, "minus_T_times_entropy": -4.2}, "the_same_rise_by_the_structures'_B3LYP-D4_kJ_per_mol": 20.8}, "rates": [{"celsius": 25, "barrier_by_ωB97M-V_kJ_per_mol": 21.6, "log10_of_the_rate_per_second_with_1_mol_per_L_of_etchant_with_its_parts_together": {"ωB97M-V": 9.0, "PBE0-D3(BJ)": 8.8, "r²SCAN-D4": 9.0, "LC-ωPBE-D3(BJ)": 9.5, "ωB97M-V in C-PCM": 10.1}}, {"celsius": 80, "barrier_by_ωB97M-V_kJ_per_mol": 21.2, "log10_of_the_rate_per_second_with_1_mol_per_L_of_etchant_with_its_parts_together": {"ωB97M-V": 9.7, "PBE0-D3(BJ)": 9.5, "r²SCAN-D4": 9.7, "LC-ωPBE-D3(BJ)": 10.2, "ωB97M-V in C-PCM": 10.7}}], "net_reaction": {"about": "That bond's reaction with the neutral reagent, between separate molecules in the continuum with no explicit water, each at 1 mol/L but for water, which is pure. Against eight measured equilibria, ωB97M-V's net reactions are 28 kJ/mol (109%) too favourable for the four in which HF replaces a borate's OH, and 6 (47%) off on average for the rest.", "smiles": "Cl + [OH][Sn][O][Sn][OH] >> [OH][Sn][Cl] + [OH][Sn][OH]", "free_energy_at_25_C_kJ_per_mol": {"ωB97M-V": -80.0, "PBE0-D3(BJ)": -82.9, "r²SCAN-D4": -77.8, "LC-ωPBE-D3(BJ)": -74.8, "CCSD(T)": -72.2, "ωB97M-V in C-PCM": -63.7}, "energy_without_thermal_terms_by_ωB97M-V_kJ_per_mol": -73.5}, "starts_in_the_search": 10222, "doubts": ["Some of these results are doubtful; see the notes after them."], "series": ["M(OH)–OMOH, in which what changes is the element M", "Sn(OH)–OSnOH with each etchant"], "structures_ang": {"the separate cluster": ["O 0.228 0.685 1.716", "Sn 0.809 2.214 0.467", "O 0.469 1.234 -1.282", "Sn 0.005 -0.604 -1.969", "O -0.589 -1.250 -0.079", "H -0.844 -2.186 -0.047", "H -0.078 -0.093 1.194"], "the reactants' complex": ["O -1.471 -0.818 0.868", "Sn -1.595 1.371 1.411", "O 0.457 1.127 2.131", "Sn 2.214 0.022 1.479", "O 1.571 0.636 -0.618", "Cl 1.328 -1.713 -2.562", "O -1.549 -0.643 -1.839", "O 0.895 -1.623 1.416", "O -0.825 1.664 -0.548", "H -1.574 -0.917 -0.119", "H 1.523 -0.130 -1.257", "H 0.634 1.679 2.912", "H -1.324 0.286 -1.593", "H -0.688 -1.028 -2.128", "H 1.227 -2.358 0.876", "H -0.540 -1.201 1.077", "H -0.939 2.571 -0.872", "H 0.657 1.076 -0.636"], "saddle 1": ["O 2.055 -0.844 1.239", "Sn 1.586 1.088 0.255", "O 0.545 -0.229 -1.189", "Sn -0.934 -1.802 -0.988", "O -1.811 -0.598 0.727", "Cl -2.026 0.681 -2.718", "O -0.083 1.012 1.582", "O 0.442 -2.531 0.611", "O -0.398 2.791 -1.001", "H 1.273 -1.739 0.928", "H -1.116 0.079 1.125", "H 0.169 0.319 -1.906", "H 2.951 -1.145 1.022", "H -0.495 1.887 1.661", "H -0.964 2.194 -1.545", "H -2.119 -1.155 1.460", "H 0.046 3.360 -1.648", "H 0.881 -3.367 0.385"], "intermediate 1": ["O -1.031 -1.907 -0.636", "Sn 0.941 -2.497 -0.274", "O 1.719 -0.956 -1.610", "Sn 1.519 1.202 -1.981", "O 1.158 1.429 0.109", "Cl -1.017 0.911 -2.382", "O 1.048 -0.856 1.343", "O -1.665 -0.738 1.784", "O -1.409 1.891 0.862", "H -1.077 -1.101 -1.186", "H 1.767 2.078 0.499", "H -1.870 1.864 0.008", "H 1.157 0.051 0.898", "H 2.367 -1.338 -2.227", "H -1.609 -1.208 0.914", "H 0.140 -0.814 1.742", "H -1.684 0.214 1.528", "H -0.455 1.775 0.608"], "held point 1": ["O -1.780 -0.416 -0.362", "Sn -1.993 1.677 -0.495", "O -0.639 1.744 1.104", "Sn 2.172 -0.498 0.485", "O 1.730 0.061 -1.501", "Cl 3.215 -2.691 -0.277", "O -0.672 -0.185 3.006", "O 0.189 -1.676 0.589", "O -0.244 1.607 -2.008", "H -2.305 -0.900 -1.017", "H 1.699 -0.683 -2.123", "H -0.565 2.638 1.473", "H -0.421 -0.960 2.477", "H -0.676 0.550 2.337", "H 0.235 -2.556 0.178", "H -0.623 -1.183 0.162", "H 0.121 2.477 -2.238", "H 0.556 0.995 -1.790"], "the products' complex": ["O 1.763 0.320 -0.865", "Sn 0.636 2.083 -1.181", "O -1.304 0.912 -0.671", "Sn -0.436 -2.982 -0.344", "O 0.696 -1.362 0.730", "Cl 1.636 -3.199 -1.812", "O 0.872 2.390 0.893", "O -0.680 0.583 2.011", "O -1.256 -1.486 -1.605", "H -0.980 0.735 2.919", "H 0.142 -0.788 1.320", "H -1.306 -0.032 -1.067", "H 1.942 -0.155 -1.693", "H 0.684 3.311 1.136", "H -0.066 1.339 1.764", "H 1.153 -0.695 0.086", "H -1.362 0.775 0.301", "H -2.134 -1.750 -1.923"]}, "notes_on_the_results": {"doubts": ["The highest point of the climb is held point 1, and no saddle, so the barrier is only a rough one."]}, "run_times": ["search by a learned potential (OrbMol-v2) plus a model of solvation, 6 runs (11 to 18 atoms): 124 to 1,196 s each on 16 vCPUs (AMD EPYC, Intel Xeon).", "convergence of saddles, with the descents to their ends, by B3LYP-D4 in C-PCM water, in PySCF, 7 runs (18 atoms): 269 to 580 s each on 8 vCPUs (AMD EPYC, Intel Xeon).", "relaxation of the lowest candidates by B3LYP-D4 in C-PCM water, in PySCF, 5 runs (18 atoms): 217 to 343 s each on 8 vCPUs (AMD EPYC, Intel Xeon).", "vibrations by B3LYP-D4 in C-PCM water, in PySCF, 5 runs (18 atoms): 391 to 475 s each on 16 vCPUs (AMD EPYC, Intel Xeon).", "def2-TZVPD single points in PySCF, in four functionals in SMD water, and in ωB97M-V also in C-PCM and a vacuum, 16 runs (2 to 18 atoms): 9 to 591 s each on 4 vCPUs (AMD EPYC, Intel Xeon).", "search by a learned potential (OrbMol-v2) plus a model of solvation, 4 runs (2 to 7 atoms): 9 to 157 s each on 4 vCPUs (AMD EPYC).", "relaxation of the lowest candidates by B3LYP-D4 in C-PCM water, in PySCF, 5 runs (2 to 11 atoms): 16 to 324 s each on 4 vCPUs (AMD EPYC, Intel Xeon).", "vibrations by B3LYP-D4 in C-PCM water, in PySCF, 5 runs (2 to 11 atoms): 7 to 170 s each on 4 vCPUs (AMD EPYC, Intel Xeon)."]}